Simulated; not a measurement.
{"formula": "ZrNbO4", "space_group": "P2_1/c", "property": "relaxed structure and formation energy", "method": {"name": "r²SCAN", "program": "dft", "known_error": "On oxides and halides in our tests, it missed measured formation enthalpies by 0.07 eV per atom and volumes by 1% on average. Its competing phases and elements may have used any of our builds. Put on one zero, their energies agreed within 0.13 meV per atom in nine of ten, but about one magnetic run in fifty ended in another state."}, "notes": ["A learned potential took the relaxation's first steps, and DFT finished it. No distortion of lower symmetry was looked for, except any that an order of spins or orbitals brings, so the crystal may be unstable against one.", "The hull is built from a list of measured and predicted phases of these elements, in the same method. Most of those were relaxed by a learned potential and then loosely by DFT, which in a few left the potential's cell as it was.", "In our tests the cohesive energies of 22 transition metals missed by 0.4 eV per atom on average, and a compound carries its elements' errors in proportion.", "A label such as O1 counts that element's sites, in the structure's order.", "The formation energy is relative to ω-Zr (lower in r²SCAN than its usual form), bcc Nb and O₂ molecules.", "Without a U, r²SCAN can turn an insulating oxide or halide with moments into a metal.", "r²SCAN can give a metal moments that are too large, or that the real one lacks, and can choose the wrong order."], "caution": "Some of these results are doubtful; see the notes after them.", "structure": {"cell": {"a": 5.784, "b": 4.821, "c": 5.814, "beta": 112.94}, "sites": [["Zr", "2a", 0, 0, 0], ["Nb", "2d", 0.5, 0, 0.5], ["O", "4e", 0.1521, 0.1938, 0.3492], ["O", "4e", 0.3557, 0.7083, 0.6515]], "relaxed_in": "r²SCAN", "before_relaxation": {"source": "a calculated one from the Alexandria database", "space_group": "P2_1/c", "cell": {"a": 5.842, "b": 4.916, "c": 5.88, "beta": 113.85}, "sites": [["Zr", "2a", 0, 0, 0], ["Nb", "2d", 0.5, 0, 0.5], ["O", "4e", 0.1566, 0.1922, 0.3541], ["O", "4e", 0.3575, 0.7028, 0.6601]]}}, "values": {"formation_energy_eV_per_atom": -3.168, "energy_above_hull_meV_per_atom": 99, "cohesive_energy_eV_per_atom": 7.08, "band_gap_eV": 0.0, "states_at_fermi_level_per_eV_per_atom": 0.19, "unenhanced_sommerfeld_coefficient_mJ_per_K2_per_mol_of_atoms": 0.44, "density_g_per_cm3": 5.52, "volume_Å3_per_atom": 12.44, "magnetic_order": "antiferromagnetic", "kind_of_order_is_decided_in_this_method": true, "net_moment_μB_per_formula_unit": 0.0, "dimensions_of_bonding": 3, "is_polar": false, "nearest_neighbours_Å": {"Nb–O": 2.01, "Zr–O": 2.08}, "neighbours": {"Zr": "6 O (2 at 2.08, 2 at 2.09 and 2 at 2.15 Å) [ZrO₆ octahedron, angles 81 to 99°]", "Nb": "6 O (2 at 2.01, 2 at 2.08 and 2 at 2.12 Å) [NbO₆ octahedron, angles 82 to 98°]", "O1": "1 Nb at 2.08 Å and 2 Zr at 2.08 and 2.09 Å", "O2": "2 Nb at 2.01 and 2.12 Å and 1 Zr at 2.15 Å"}, "shortest_distances_of_other_pairs_Å": {"Zr–Nb": 3.2, "Zr–Zr": 3.78, "Nb–Nb": 3.78}, "lowest_mixture_of_other_formulas": [{"formula": "NbO2", "space_group": "I4_1/a", "share_of_atoms": 0.5, "formation_energy_eV_per_atom": -2.793, "structure_is_from": "the Materials Project"}, {"formula": "ZrO2", "space_group": "P2_1/c", "share_of_atoms": 0.5, "formation_energy_eV_per_atom": -3.742, "structure_is_from": "the Materials Project"}], "energy_above_that_mixture_meV_per_atom": 99}, "notes_on_the_results": {"notes": ["The states at the Fermi level are averaged over about 0.1 eV. Its bands overlap so little that this average may be what gives it most of them, so they and the Sommerfeld coefficient are only rough.", "Through its 6 O, Zr shares edges with 2 Nb, and corners with 4 Zr (Zr–O–Zr 130°) and 4 Nb. Through its 6 O, Nb shares edges with 2 Zr, and corners with 4 Zr and 4 Nb (Nb–O–Nb 133°).", "Another structure of this formula, one from the Materials Project in space group C2/c, lies 19 meV per atom below the crystal. That structure has a formation energy of −3.187 eV per atom and 11.3 Å³ per atom, and is listed with 12 atoms in its primitive cell. On its own mesh of k-points, that structure's gap is 0.3 eV in r²SCAN (a full calculation may find another magnetic order, and a gap that differs by about 1 eV).", "Against the structure on which the magnetic orders were first compared, the lowest one's relaxation shifts atoms by up to 0.05 Å.", "It has no gap, as the valence and conduction bands overlap, by at least 0.08 eV."]}, "run_times": {"relaxation_and_ground_state": ["The learned potential PET-MAD, first guess at the structure, which DFT may not use (12 atoms): 17 s on 4 vCPUs (AMD EPYC).", "r²SCAN single point, 2 runs (12 atoms): 12 s (192 k-points, light settings) and 17 s (64 k-points, spin-polarised) on 4 vCPUs (AMD EPYC).", "r²SCAN single point, 20 runs (spin-polarised): from 9 s (12 atoms, 192 k-points, light settings) to 69 s (24 atoms, 320 k-points) on 16 vCPUs, summing to 9.6 min.", "r²SCAN relaxation, 4 runs (spin-polarised): from 19 s (12 atoms, 240 k-points, 6 steps) to 1.8 min (24 atoms, 144 k-points, 13 steps) on 16 vCPUs (AMD EPYC), summing to 5.2 min.", "r²SCAN single point, 2 runs (12 atoms, 192 k-points, spin-polarised, light settings): 39 to 55 s each on 16 vCPUs (AMD EPYC).", "r²SCAN relaxation (12 atoms, 240 k-points, spin-polarised, 10 steps): 4.0 min on 16 vCPUs (AMD EPYC).", "r²SCAN single point with band energies, 2 runs (24 atoms, 320 k-points, spin-polarised): 64 s (bands at 52 k-points) and 2.7 min (bands at 240 k-points) on 16 vCPUs.", "Together these used 6.5 vCPU-hours."]}}